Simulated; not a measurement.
{"series": "X–H + H′₂ → X–H′ + HH′ (X is the site's own atom), at the dangling bond that H176 leaves in a stack of Si₃N₄ on the polar faces of Al₀.₂₅Ga₀.₇₅N, and in stacks of the same bonding, by the channel's share of Al", "what_changes": "the channel's share of Al", "about": "These values are gathered from the members' own records, and the series may have further members that aren't given here. A pair of members is compared in the methods that have both. The methods disagree on it if two put it in opposite orders, each by more than any stated margin, and it's otherwise too close to tell if one is within that margin. Signs are counted likewise. A percentage is null where the mean size is within the margin. Agreement between methods doesn't show that they're right.", "quantities": [{"quantity": "the barrier from the start, in eV", "methods_and_checks": ["Plane-wave PAW DFT, with waves that fade out about a cutoff of 510 eV and end at 561, the one k-point (¼, ¼, ¼) and 0.01 eV of Gaussian smearing. A learned potential proposed each route, and r²SCAN and HSE06 each relaxed its ends and its elastic band, unless a member's note says otherwise. The other hybrids are single points on HSE06's path, and the other functionals on r²SCAN's. Each member has its own lowest route, so the partner atoms can differ, as well as what the series changes. A route has a start and an end. Each is this route's own local minimum, with the reactants or the products side by side, and their lowest form can lie well under it. Against 10 measured activation energies of H₂'s reaction with dangling bonds and of the H's loss, with zero-point terms, HSE06 was 0.35 eV off on average (16% of their size). That missed our marks, but beat predicting no change between like cases. The others' mean misses were: HISS 0.36 eV (17%), r²SCAN 0.39 eV (18%). At the Si and Ge of a channel, its barriers counted from H₂ in the gas were on average 0.33 eV too low (21%), and its energies to free an H atom 0.48 eV too high (18%). Some of the measured barriers count from H₂ dissolved in the oxide, which could move that first error by 0.1 eV (6%) either way. Those are all in Si, SiGe, SiC or SiO₂, and no other material's, passivant's or step's energy was checked."], "members": [{"member": "0%: a dangling bond on N, backed by two Si, with GaN", "note": "In HSE06 and r²SCAN the program warned that an end may lie above its minimum, which would make the barrier from it too low. In HSE06 the path passes a well of at least 1.15 eV, so it is more than one step, and only one of its tops was climbed. In HSE06 the path dips at least 0.42 eV under its start on that side of the top, so the barrier from that dip is higher. In r²SCAN the path passes a well of at least 1.00 eV, so it is more than one step, and only one of its tops was climbed. In r²SCAN the path dips at least 0.23 eV under its start on that side of the top, so the barrier from that dip is higher.", "HSE06": 1.1, "HISS": 1.22, "r²SCAN": 1.14, "r²SCAN+rVV10": 1.16, "RPBE": 1.11}, {"member": "25%: a dangling bond on N, backed by two Si, with Al₀.₂₅Ga₀.₇₅N", "note": "In HSE06 and r²SCAN the program warned that an end may lie above its minimum, which would make the barrier from it too low. In HSE06 the path passes a well of at least 0.93 eV, so it is more than one step, and only one of its tops was climbed. In HSE06 the path dips at least 0.32 eV under its end on that side of the top, so the barrier from that dip is higher. In r²SCAN the path passes a well of at least 1.22 eV, so it is more than one step, and only one of its tops was climbed. In r²SCAN the path dips at least 0.34 eV under its end on that side of the top, so the barrier from that dip is higher.", "HSE06": 1.13, "HISS": 1.24, "r²SCAN": 1.16, "r²SCAN+rVV10": 1.18, "RPBE": 1.15}], "agreement": {"margin": 0.05, "all methods": {"on_each_member's_sign": {"agree": 2, "disagree": 0}, "on_each_pair's_order": {"agree": 0, "disagree": 0, "too_close_to_tell": 1}}, "HISS against HSE06": {"on_each_member's_sign": {"agree": 2, "disagree": 0}, "on_each_pair's_order": {"agree": 0, "disagree": 0, "too_close_to_tell": 1}, "mean_difference": 0.115, "mean_absolute_difference_as_percent_of_the_mean_size": 10.3, "mean_absolute_difference_in_changes_between_members_as_percent_of_their_mean_size": null}, "r²SCAN against HSE06": {"on_each_member's_sign": {"agree": 2, "disagree": 0}, "on_each_pair's_order": {"agree": 0, "disagree": 0, "too_close_to_tell": 1}, "mean_difference": 0.035, "mean_absolute_difference_as_percent_of_the_mean_size": 3.1, "mean_absolute_difference_in_changes_between_members_as_percent_of_their_mean_size": null}, "r²SCAN+rVV10 against HSE06": {"on_each_member's_sign": {"agree": 2, "disagree": 0}, "on_each_pair's_order": {"agree": 0, "disagree": 0, "too_close_to_tell": 1}, "mean_difference": 0.055, "mean_absolute_difference_as_percent_of_the_mean_size": 4.9, "mean_absolute_difference_in_changes_between_members_as_percent_of_their_mean_size": null}, "RPBE against HSE06": {"on_each_member's_sign": {"agree": 2, "disagree": 0}, "on_each_pair's_order": {"agree": 0, "disagree": 0, "too_close_to_tell": 1}, "mean_difference": 0.015, "mean_absolute_difference_as_percent_of_the_mean_size": 1.3, "mean_absolute_difference_in_changes_between_members_as_percent_of_their_mean_size": null}}}, {"quantity": "the reverse barrier, in eV", "methods_and_checks": ["Plane-wave PAW DFT, with waves that fade out about a cutoff of 510 eV and end at 561, the one k-point (¼, ¼, ¼) and 0.01 eV of Gaussian smearing. A learned potential proposed each route, and r²SCAN and HSE06 each relaxed its ends and its elastic band, unless a member's note says otherwise. The other hybrids are single points on HSE06's path, and the other functionals on r²SCAN's. Each member has its own lowest route, so the partner atoms can differ, as well as what the series changes. A route has a start and an end. Each is this route's own local minimum, with the reactants or the products side by side, and their lowest form can lie well under it. Against 10 measured activation energies of H₂'s reaction with dangling bonds and of the H's loss, with zero-point terms, HSE06 was 0.35 eV off on average (16% of their size). That missed our marks, but beat predicting no change between like cases. The others' mean misses were: HISS 0.36 eV (17%), r²SCAN 0.39 eV (18%). At the Si and Ge of a channel, its barriers counted from H₂ in the gas were on average 0.33 eV too low (21%), and its energies to free an H atom 0.48 eV too high (18%). Some of the measured barriers count from H₂ dissolved in the oxide, which could move that first error by 0.1 eV (6%) either way. Those are all in Si, SiGe, SiC or SiO₂, and no other material's, passivant's or step's energy was checked."], "members": [{"member": "0%: a dangling bond on N, backed by two Si, with GaN", "note": "In HSE06 and r²SCAN the program warned that an end may lie above its minimum, which would make the barrier from it too low. In HSE06 the path passes a well of at least 1.15 eV, so it is more than one step, and only one of its tops was climbed. In HSE06 the path dips at least 0.42 eV under its start on that side of the top, so the barrier from that dip is higher. In r²SCAN the path passes a well of at least 1.00 eV, so it is more than one step, and only one of its tops was climbed. In r²SCAN the path dips at least 0.23 eV under its start on that side of the top, so the barrier from that dip is higher.", "HSE06": 1.1, "HISS": 1.22, "r²SCAN": 1.14, "r²SCAN+rVV10": 1.16, "RPBE": 1.1}, {"member": "25%: a dangling bond on N, backed by two Si, with Al₀.₂₅Ga₀.₇₅N", "note": "In HSE06 and r²SCAN the program warned that an end may lie above its minimum, which would make the barrier from it too low. In HSE06 the path passes a well of at least 0.93 eV, so it is more than one step, and only one of its tops was climbed. In HSE06 the path dips at least 0.32 eV under its end on that side of the top, so the barrier from that dip is higher. In r²SCAN the path passes a well of at least 1.22 eV, so it is more than one step, and only one of its tops was climbed. In r²SCAN the path dips at least 0.34 eV under its end on that side of the top, so the barrier from that dip is higher.", "HSE06": 1.13, "HISS": 1.24, "r²SCAN": 1.16, "r²SCAN+rVV10": 1.18, "RPBE": 1.15}], "agreement": {"margin": 0.05, "all methods": {"on_each_member's_sign": {"agree": 2, "disagree": 0}, "on_each_pair's_order": {"agree": 0, "disagree": 0, "too_close_to_tell": 1}}, "HISS against HSE06": {"on_each_member's_sign": {"agree": 2, "disagree": 0}, "on_each_pair's_order": {"agree": 0, "disagree": 0, "too_close_to_tell": 1}, "mean_difference": 0.115, "mean_absolute_difference_as_percent_of_the_mean_size": 10.3, "mean_absolute_difference_in_changes_between_members_as_percent_of_their_mean_size": null}, "r²SCAN against HSE06": {"on_each_member's_sign": {"agree": 2, "disagree": 0}, "on_each_pair's_order": {"agree": 0, "disagree": 0, "too_close_to_tell": 1}, "mean_difference": 0.035, "mean_absolute_difference_as_percent_of_the_mean_size": 3.1, "mean_absolute_difference_in_changes_between_members_as_percent_of_their_mean_size": null}, "r²SCAN+rVV10 against HSE06": {"on_each_member's_sign": {"agree": 2, "disagree": 0}, "on_each_pair's_order": {"agree": 0, "disagree": 0, "too_close_to_tell": 1}, "mean_difference": 0.055, "mean_absolute_difference_as_percent_of_the_mean_size": 4.9, "mean_absolute_difference_in_changes_between_members_as_percent_of_their_mean_size": null}, "RPBE against HSE06": {"on_each_member's_sign": {"agree": 2, "disagree": 0}, "on_each_pair's_order": {"agree": 0, "disagree": 0, "too_close_to_tell": 1}, "mean_difference": 0.01, "mean_absolute_difference_as_percent_of_the_mean_size": 0.9, "mean_absolute_difference_in_changes_between_members_as_percent_of_their_mean_size": null}}}, {"quantity": "the reaction energy, in eV", "methods_and_checks": ["Plane-wave PAW DFT, with waves that fade out about a cutoff of 510 eV and end at 561, the one k-point (¼, ¼, ¼) and 0.01 eV of Gaussian smearing. A learned potential proposed each route, and r²SCAN and HSE06 each relaxed its ends and its elastic band, unless a member's note says otherwise. The other hybrids are single points on HSE06's path, and the other functionals on r²SCAN's. Each member has its own lowest route, so the partner atoms can differ, as well as what the series changes. A route has a start and an end. Each is this route's own local minimum, with the reactants or the products side by side, and their lowest form can lie well under it. Against 10 measured activation energies of H₂'s reaction with dangling bonds and of the H's loss, with zero-point terms, HSE06 was 0.35 eV off on average (16% of their size). That missed our marks, but beat predicting no change between like cases. The others' mean misses were: HISS 0.36 eV (17%), r²SCAN 0.39 eV (18%). At the Si and Ge of a channel, its barriers counted from H₂ in the gas were on average 0.33 eV too low (21%), and its energies to free an H atom 0.48 eV too high (18%). Some of the measured barriers count from H₂ dissolved in the oxide, which could move that first error by 0.1 eV (6%) either way. Those are all in Si, SiGe, SiC or SiO₂, and no other material's, passivant's or step's energy was checked."], "members": [{"member": "0%: a dangling bond on N, backed by two Si, with GaN", "note": "In HSE06 and r²SCAN the program warned that an end may lie above its minimum, which would make the barrier from it too low. In HSE06 the path passes a well of at least 1.15 eV, so it is more than one step, and only one of its tops was climbed. In HSE06 the path dips at least 0.42 eV under its start on that side of the top, so the barrier from that dip is higher. In r²SCAN the path passes a well of at least 1.00 eV, so it is more than one step, and only one of its tops was climbed. In r²SCAN the path dips at least 0.23 eV under its start on that side of the top, so the barrier from that dip is higher.", "HSE06": 0.0, "HISS": 0.0, "r²SCAN": 0.0, "r²SCAN+rVV10": 0.0, "RPBE": 0.0}, {"member": "25%: a dangling bond on N, backed by two Si, with Al₀.₂₅Ga₀.₇₅N", "note": "In HSE06 and r²SCAN the program warned that an end may lie above its minimum, which would make the barrier from it too low. In HSE06 the path passes a well of at least 0.93 eV, so it is more than one step, and only one of its tops was climbed. In HSE06 the path dips at least 0.32 eV under its end on that side of the top, so the barrier from that dip is higher. In r²SCAN the path passes a well of at least 1.22 eV, so it is more than one step, and only one of its tops was climbed. In r²SCAN the path dips at least 0.34 eV under its end on that side of the top, so the barrier from that dip is higher.", "HSE06": 0.0, "HISS": 0.0, "r²SCAN": 0.0, "r²SCAN+rVV10": 0.0, "RPBE": 0.0}], "agreement": {"margin": 0.05, "all methods": {"on_each_member's_sign": {"agree": 0, "disagree": 0, "too_close_to_tell": 2}, "on_each_pair's_order": {"agree": 0, "disagree": 0, "too_close_to_tell": 1}}, "HISS against HSE06": {"on_each_member's_sign": {"agree": 0, "disagree": 0, "too_close_to_tell": 2}, "on_each_pair's_order": {"agree": 0, "disagree": 0, "too_close_to_tell": 1}, "mean_difference": 0.0, "mean_absolute_difference_as_percent_of_the_mean_size": null, "mean_absolute_difference_in_changes_between_members_as_percent_of_their_mean_size": null}, "r²SCAN against HSE06": {"on_each_member's_sign": {"agree": 0, "disagree": 0, "too_close_to_tell": 2}, "on_each_pair's_order": {"agree": 0, "disagree": 0, "too_close_to_tell": 1}, "mean_difference": 0.0, "mean_absolute_difference_as_percent_of_the_mean_size": null, "mean_absolute_difference_in_changes_between_members_as_percent_of_their_mean_size": null}, "r²SCAN+rVV10 against HSE06": {"on_each_member's_sign": {"agree": 0, "disagree": 0, "too_close_to_tell": 2}, "on_each_pair's_order": {"agree": 0, "disagree": 0, "too_close_to_tell": 1}, "mean_difference": 0.0, "mean_absolute_difference_as_percent_of_the_mean_size": null, "mean_absolute_difference_in_changes_between_members_as_percent_of_their_mean_size": null}, "RPBE against HSE06": {"on_each_member's_sign": {"agree": 0, "disagree": 0, "too_close_to_tell": 2}, "on_each_pair's_order": {"agree": 0, "disagree": 0, "too_close_to_tell": 1}, "mean_difference": 0.0, "mean_absolute_difference_as_percent_of_the_mean_size": null, "mean_absolute_difference_in_changes_between_members_as_percent_of_their_mean_size": null}}}, {"quantity": "the top's height over the separated reactants, with the site neutral, any molecule in the gas and any carrier at the band edge of the material that each member names, in eV", "methods_and_checks": ["Plane-wave PAW DFT, with waves that fade out about a cutoff of 510 eV and end at 561, the one k-point (¼, ¼, ¼) and 0.01 eV of Gaussian smearing. A learned potential proposed each route, and r²SCAN and HSE06 each relaxed its ends and its elastic band, unless a member's note says otherwise. The other hybrids are single points on HSE06's path, and the other functionals on r²SCAN's. Each member has its own lowest route, so the partner atoms can differ, as well as what the series changes. A route has a start and an end. Each is this route's own local minimum, with the reactants or the products side by side, and their lowest form can lie well under it. Against 10 measured activation energies of H₂'s reaction with dangling bonds and of the H's loss, with zero-point terms, HSE06 was 0.35 eV off on average (16% of their size). That missed our marks, but beat predicting no change between like cases. The others' mean misses were: HISS 0.36 eV (17%), r²SCAN 0.39 eV (18%). At the Si and Ge of a channel, its barriers counted from H₂ in the gas were on average 0.33 eV too low (21%), and its energies to free an H atom 0.48 eV too high (18%). Some of the measured barriers count from H₂ dissolved in the oxide, which could move that first error by 0.1 eV (6%) either way. Those are all in Si, SiGe, SiC or SiO₂, and no other material's, passivant's or step's energy was checked."], "members": [{"member": "0%: a dangling bond on N, backed by two Si, with GaN", "note": "In HSE06 and r²SCAN the program warned that an end may lie above its minimum, which would make the barrier from it too low. In HSE06 the path passes a well of at least 1.15 eV, so it is more than one step, and only one of its tops was climbed. In HSE06 the path dips at least 0.42 eV under its start on that side of the top, so the barrier from that dip is higher. In r²SCAN the path passes a well of at least 1.00 eV, so it is more than one step, and only one of its tops was climbed. In r²SCAN the path dips at least 0.23 eV under its start on that side of the top, so the barrier from that dip is higher.", "HSE06": 1.53, "HISS": 1.56, "r²SCAN": 1.51, "r²SCAN+rVV10": 1.41, "RPBE": 1.93}, {"member": "25%: a dangling bond on N, backed by two Si, with Al₀.₂₅Ga₀.₇₅N", "note": "In HSE06 and r²SCAN the program warned that an end may lie above its minimum, which would make the barrier from it too low. In HSE06 the path passes a well of at least 0.93 eV, so it is more than one step, and only one of its tops was climbed. In HSE06 the path dips at least 0.32 eV under its end on that side of the top, so the barrier from that dip is higher. In r²SCAN the path passes a well of at least 1.22 eV, so it is more than one step, and only one of its tops was climbed. In r²SCAN the path dips at least 0.34 eV under its end on that side of the top, so the barrier from that dip is higher.", "HSE06": 1.54, "HISS": 1.57, "r²SCAN": 1.52, "r²SCAN+rVV10": 1.42, "RPBE": 1.93}], "agreement": {"margin": 0.05, "all methods": {"on_each_member's_sign": {"agree": 2, "disagree": 0}, "on_each_pair's_order": {"agree": 0, "disagree": 0, "too_close_to_tell": 1}}, "HISS against HSE06": {"on_each_member's_sign": {"agree": 2, "disagree": 0}, "on_each_pair's_order": {"agree": 0, "disagree": 0, "too_close_to_tell": 1}, "mean_difference": 0.03, "mean_absolute_difference_as_percent_of_the_mean_size": 2.0, "mean_absolute_difference_in_changes_between_members_as_percent_of_their_mean_size": null}, "r²SCAN against HSE06": {"on_each_member's_sign": {"agree": 2, "disagree": 0}, "on_each_pair's_order": {"agree": 0, "disagree": 0, "too_close_to_tell": 1}, "mean_difference": -0.02, "mean_absolute_difference_as_percent_of_the_mean_size": 1.3, "mean_absolute_difference_in_changes_between_members_as_percent_of_their_mean_size": null}, "r²SCAN+rVV10 against HSE06": {"on_each_member's_sign": {"agree": 2, "disagree": 0}, "on_each_pair's_order": {"agree": 0, "disagree": 0, "too_close_to_tell": 1}, "mean_difference": -0.12, "mean_absolute_difference_as_percent_of_the_mean_size": 7.8, "mean_absolute_difference_in_changes_between_members_as_percent_of_their_mean_size": null}, "RPBE against HSE06": {"on_each_member's_sign": {"agree": 2, "disagree": 0}, "on_each_pair's_order": {"agree": 0, "disagree": 0, "too_close_to_tell": 1}, "mean_difference": 0.395, "mean_absolute_difference_as_percent_of_the_mean_size": 25.7, "mean_absolute_difference_in_changes_between_members_as_percent_of_their_mean_size": null}}}]}